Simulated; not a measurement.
{"formula": "Co2O3", "space_group": "Pbcn", "property": "band gap", "method": {"name": "HSE06, without phonons or spin–orbit coupling, but for the values that name the coupling", "program": "dft", "known_error": "In our tests on eight compounds of Cr, Fe, Co or Ni without moments, HSE06's gap was always wider than the measured one, by 0.5 to 2.3 eV, about as much as it lay above plain r²SCAN's."}, "notes": ["If this gap lies between the filled and the empty d levels of Co, HSE06 may overstate it, since in pyrite it sets such levels over 1 eV farther apart than GW does (Zhang and Jiang, 2021, Front. Chem. 9, 747972).", "Coordinates of k are in the reciprocal axes of the conventional cell."], "caution": "The crystal's structure or ground state is in some doubt; see the notes after the results.", "values": {"band_gap_eV": 3.6, "gap_type": "direct", "valence_top_at": "Γ", "conduction_bottom_at": "Γ", "least_direct_gap_eV": 3.6, "band_gap_with_spin_orbit_eV": 3.6}, "measured": ["Measured on Co2O3 (phase not stated): band gap 1.8 eV (approximate value)."], "structure": {"cell": {"a": 6.856, "b": 4.806, "c": 4.99}, "sites": [["Co", "8d", 0.1032, 0.2493, 0.035], ["O", "4c", 0, 0.5536, 0.25], ["O", "8d", 0.1513, 0.1079, 0.3927]], "relaxed_in": "r²SCAN+U (U = 2.3 eV on Co)", "starting_structure": "a guess, made by putting other elements into another crystal's structure, and relaxing or resizing it with learned potentials"}, "ground_state": {"method": "r²SCAN+U", "program": "dft", "energy_above_hull_meV_per_atom": 93, "band_gap_eV": 2.29, "magnetic_order": "none"}, "notes_on_the_results": {"notes": ["The valence bands are as high at a point near k = (0, 0.14, 0), to within 0.01 eV.", "Spin–orbit coupling doesn't change the gap in r²SCAN on this structure, and so is taken not to change HSE06's.", "The remaining notes are on the crystal's structure and ground state.", "Another structure of this formula, one built by analogy with a form of Fe₂O₃, in space group R-3c, lies 49 meV per atom below the crystal."]}, "run_times": {"this_property": ["HSE06 single point with band energies (20 atoms, 64 k-points, bands at 2 k-points): 31 s on 16 vCPUs (AMD EPYC).", "r²SCAN single point, 2 runs (20 atoms): 12 s (72 k-points) and 22 s (240 k-points) on 4 vCPUs (AMD EPYC).", "r²SCAN single point with band energies (20 atoms, 72 k-points, bands at 93 k-points): 8 s on 16 vCPUs (AMD EPYC).", "r²SCAN single point with band energies, 2 runs (20 atoms, 72 k-points): 11 s (bands at 7 k-points) and 13 s (bands at 14 k-points) on 4 vCPUs (AMD EPYC).", "r²SCAN+SOC single point with band energies (20 atoms, 72 k-points, with a search for the band edges over many further k-points): 13 s on 16 vCPUs (AMD EPYC).", "Together these used 18 vCPU-minutes.", "Of these, the runs added for a hybrid functional (methods run: HSE06) used 8.3 vCPU-minutes.", "Of these, the runs added for a study of the band edges with spin–orbit coupling (methods run: r²SCAN, r²SCAN+SOC) used 9.5 vCPU-minutes.", "A calculation may also rest on runs that weren't added for it."]}}